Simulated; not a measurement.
{"formula": "RbYMo2O8", "space_group": "P-3m1", "property": "electric field gradients and quadrupole couplings", "method": {"name": "r²SCAN", "program": "dft", "known_error": "In our tests on 74 crystals, 83 quadrupole couplings of various elements lay typically 10% from the measured ones, and within 25% four times in five, though small ones can be far off."}, "notes": ["The gradients are for atoms at rest. Vzz is the tensor's principal value of largest size. A coupling is the size of eQVzz/h, for the isotope's tabulated quadrupole moment Q (Stone, IAEA, INDC(NDS)-0833, 2021). A site's number counts its element's sites in the structure's order.", "The remaining notes are on the crystal's structure and ground state.", "In a wide-gap oxide of Ti, V, Nb, Ta, Mo or W, the gap in r²SCAN is typically 0 to 15% below the measured edge of absorption, by our tests."], "values": {"sites": {"Rb": {"Vzz_1e21_V_per_m2": -4.19, "asymmetry": 0.0, "Vzz_axis": "along c", "isotope": "87Rb", "quadrupole_coupling_size_MHz": 13.5, "highest_NQR_line_MHz": 6.76}, "Y": {"Vzz_1e21_V_per_m2": -4.3, "asymmetry": 0.0}, "Mo": {"Vzz_1e21_V_per_m2": 1.24, "asymmetry": 0.0, "isotope": "95Mo", "quadrupole_coupling_size_MHz": 0.659, "highest_NQR_line_MHz": 0.198}, "O1": {"Vzz_1e21_V_per_m2": 0.41, "asymmetry": 0.0, "isotope": "17O", "quadrupole_coupling_size_MHz": 0.251, "highest_NQR_line_MHz": 0.075}, "O2": {"Vzz_1e21_V_per_m2": 2.42, "asymmetry": 0.48, "isotope": "17O", "quadrupole_coupling_size_MHz": 1.5, "highest_NQR_line_MHz": 0.432}}}, "structure": {"cell": {"a": 5.971, "c": 7.714}, "sites": [["Rb", "1a", 0, 0, 0], ["Y", "1b", 0, 0, 0.5], ["Mo", "2d", "1/3", "2/3", 0.2455], ["O", "2d", "1/3", "2/3", 0.0224], ["O", "6i", 0.1704, 0.8296, 0.3201]], "relaxed_in": "r²SCAN", "starting_structure": "a calculated one from the Alexandria database"}, "ground_state": {"method": "r²SCAN", "program": "dft", "energy_above_hull_meV_per_atom": 28, "magnetic_order": "none"}, "notes_on_the_results": {"notes": ["The remaining notes are on the crystal's structure and ground state.", "The crystal lies 28 meV per atom above another structure of this formula, one from the Materials Project in space group Pbcn."]}, "run_times": {"this_property": ["r²SCAN single point with electric field gradients (12 atoms, 240 k-points): 8 s on 4 vCPUs (AMD EPYC)."]}}